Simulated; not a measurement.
{"formula": "K3AcNb2O8", "space_group": "P-3m1", "property": "spin–orbit splittings at the band edges", "method": {"name": "r²SCAN with spin–orbit coupling", "program": "dft", "known_error": "In our tests on 11 semiconductors with no atom heavier than tellurium, r²SCAN's split-off energies were typically 5% under the measured ones (in Carrier and Wei, arXiv:cond-mat/0403409), while its gaps are usually too narrow, and its spin splittings have had only one test against measurement (Sakano et al., arXiv:1205.3005)."}, "notes": ["The bands, and so the gap, were made self-consistent with spin–orbit coupling, with no atom moved.", "The crystal has an inversion, which with time reversal keeps every level twofold, so no band's spins are split.", "The remaining notes are on the crystal's structure and ground state.", "In a wide-gap oxide of Ti, V, Nb, Ta, Mo or W, the gap in r²SCAN is typically 0 to 15% below the measured edge of absorption, by our tests."], "values": {"r²SCAN_gap_without_the_coupling_eV": 4.74, "r²SCAN_gap_with_the_coupling_eV": 4.74, "valence_top_at": "M", "conduction_bottom_at": "Γ", "valence_spin_splitting_meV": 0, "valence_spin_splitting_coefficient_α_eV_Å": 0, "conduction_spin_splitting_meV": 0, "conduction_spin_splitting_coefficient_α_eV_Å": 0}, "structure": {"cell": {"a": 6.358, "c": 7.822}, "sites": [["K", "1a", 0, 0, 0], ["K", "2d", "1/3", "2/3", 0.3299], ["Ac", "1b", 0, 0, 0.5], ["Nb", "2d", "1/3", "2/3", 0.7861], ["O", "2d", "1/3", "2/3", 0.0152], ["O", "6i", 0.1759, 0.8241, 0.6961]], "relaxed_in": "r²SCAN", "starting_structure": "a calculated one from the Alexandria database"}, "ground_state": {"method": "r²SCAN", "program": "dft", "energy_above_hull_meV_per_atom": 62, "magnetic_order": "none"}, "notes_on_the_results": {"notes": ["Without the coupling, neither edge is a threefold level that lies clear of the other bands, so no split-off energy is given."]}, "run_times": {"this_property": ["r²SCAN+SOC single point with band energies (14 atoms, 36 k-points, with a search for the band edges over many further k-points): 2.6 min on 16 vCPUs (Intel Xeon)."]}}